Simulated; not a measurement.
{"formula": "Ba2CaUO6", "space_group": "P2_1/c", "property": "dielectric response", "method": {"name": "r²SCAN perturbation theory, at 0 K", "program": "dft", "known_error": "In our tests against measurements, in r²SCAN, electronic permittivities under 5, in transition metals' compounds, were typically 10% off (4 crystals), and static ones under 20 were 4% off (85, mostly measured at room temperature), but no tested crystal had Pa or a heavier actinide."}, "notes": ["The indices and the reflectance, at normal incidence, hold well below the gap and above the vibrations, and the polarisability is by Clausius and Mossotti's relation. A single permittivity is a mean over directions, and the single index and the reflectance follow from the mean electronic permittivity. The principal indices are listed lowest first, and the birefringence is their spread.", "Tensors have x along a and y in the plane of a and b, and a Born tensor is that of the atom at its site's listed position, with a row for each direction of the field. An element's sites are numbered in the structure's order.", "The listed frequencies are harmonic, at Γ and transverse, with each degenerate set given once. Stability away from Γ wasn't calculated.", "The values leave out spin–orbit coupling.", "The remaining notes are on the crystal's structure and ground state.", "Where empty 5f levels set the gap, that in r²SCAN can be far narrower than a hybrid functional's, and we haven't tested it against measurement.", "With spin–orbit coupling a gap in r²SCAN is usually too narrow, so it needn't be nearer the real one than the gap without."], "structure": {"cell": {"a": 6.17, "b": 6.131, "c": 10.623, "beta": 125.37}, "sites": [["Ba", "4e", 0.2552, 0.0179, 0.7496], ["Ca", "2a", 0, 0, 0], ["U", "2d", 0.5, 0, 0.5], ["O", "4e", 0.1937, 0.012, 0.2649], ["O", "4e", 0.2792, 0.7141, 0.0367], ["O", "4e", 0.3271, 0.2402, 0.0396]], "relaxed_in": "r²SCAN", "starting_structure": "a calculated one from the Materials Project"}, "values": {"static_permittivity": 16.4, "electronic_permittivity": 3.97, "ionic_permittivity": 12.4, "refractive_index": 1.99, "principal_refractive_indices": [1.984, 1.985, 2.005], "birefringence": 0.021, "reflectance_below_the_gap": 0.11, "electronic_polarisability_Å3_per_formula_unit": 19.4, "static_permittivity_tensor": [[14.9, 0, -0.4], [0, 17.8, 0], [-0.4, 0, 16.3]], "electronic_permittivity_tensor": [[4.02, 0, -0.02], [0, 3.94, 0], [-0.02, 0, 3.95]], "born_charges_e": [{"site": "Ba", "mean": 2.69, "tensor": [[2.82, -0.12, -0.15], [-0.13, 2.64, 0], [0.11, 0.07, 2.61]]}, {"site": "Ca", "mean": 2.97, "tensor": [[2.99, -0.11, 0.27], [0.09, 2.96, 0.04], [-0.21, 0.06, 2.96]]}, {"site": "U", "mean": 5.21, "tensor": [[5.24, -0.03, -0.07], [-0.07, 5.12, -0.11], [-0.11, -0.05, 5.26]]}, {"site": "O1", "mean": -2.26, "tensor": [[-1.78, -0.03, -0.47], [-0.05, -1.49, 0.12], [-0.49, 0.11, -3.51]]}, {"site": "O2", "mean": -2.25, "tensor": [[-2.78, 0.95, 0.27], [0.95, -2.38, -0.2], [0.28, -0.19, -1.6]]}, {"site": "O3", "mean": -2.26, "tensor": [[-2.37, -0.95, 0.25], [-0.96, -2.81, 0.34], [0.25, 0.33, -1.61]]}], "infrared_active_frequencies_cm-1": [67, 75, 85, 95, 100, 108, 111, 119, 122, 197, 203, 215, 216, 236, 238, 239, 244, 248, 250, 258, 275, 283, 287, 292, 298, 313, 349, 516, 517, 519, 528, 528, 555], "permittivity_that_each_adds": [0.07, 0.14, 0.17, 0.31, 2.51, 1.94, 0.08, 1.69, 0.01, 0.01, 0.01, 0.08, 0.05, 0.26, 0.04, 0.73, 0.11, 0.25, 0.06, 0.87, 0.05, 0.08, 0.19, 0.26, 0.65, 0.0, 0.01, 0.35, 0.55, 0.34, 0.05, 0.48, 0.0], "other_optical_frequencies_cm-1": [45, 77, 79, 87, 87, 96, 102, 110, 124, 162, 197, 216, 268, 295, 315, 326, 337, 378, 421, 425, 429, 584, 722, 731], "highest_polar_longitudinal_frequency_cm-1": 659}, "ground_state": {"method": "r²SCAN", "program": "dft", "energy_above_hull_meV_per_atom": 0, "magnetic_order": "none"}, "notes_on_the_results": {"notes": ["Of the 12.4 that the ions add to the mean permittivity, 2.51 comes from the vibration at 100 cm⁻¹ (kinetic energy 51% Ba, 29% U and 18% O), 1.94 from that at 108 cm⁻¹ (52% Ba, 31% U and 15% O) and 1.69 from that at 119 cm⁻¹ (56% Ba, 27% U and 15% O). The lowest vibration that adds 0.1 or more is at 75 cm⁻¹ (70% Ba and 25% U), and adds 0.14. The polar vibrations' mean frequency, weighted by what each adds and taken over inverse squares, is 134 cm⁻¹.", "The lowest optical vibration's kinetic energy is 57% Ba and 43% O, and the highest one's 100% O.", "The structure's symmetry forbids piezoelectricity."]}, "run_times": {"this_property": ["r²SCAN DFPT Γ-point phonons, permittivity and Born charges with their ground state (20 atoms, 54 k-points, 96-point k-mesh for the field's response in a reduced basis): 15 min on 16 vCPUs (AMD EPYC)."]}}